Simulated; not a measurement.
{"formula": "LuAl3", "space_group": "Pm-3m", "property": "surface energy and work function", "of": {"face": "(1 1 0)", "termination": "half a plane of Al, with LuAl at 1.47 Å beneath it as cut"}, "method": {"name": "r²SCAN on a slab", "program": "dft", "known_error": "In our r²SCAN tests, work functions were 0.2 eV too low on average and up to 0.7 (37 faces of 16 crystals), and five elements' mean surface energies within 21% of measurement; compounds' are untested."}, "notes": ["The surface stress is rough: in our test on one face of a metal, it went from 0.8 to 1.9 N/m with the mesh and the thickness.", "The cut leaves half of one plane on each side, and a face that ends in a whole plane can have very different values.", "The cut breaks 24.5 Al–Al (2.94 Å) and 24.5 Lu–Al (2.94 Å) bonds per nm², for the two new faces together.", "The slab is bare and stoichiometric. A learned potential (PET-OMat) chose its cut and starting positions, from which r²SCAN relaxed it. A reconstruction may have been missed, and no other thickness was tried."], "caution": "The crystal's structure or ground state is in some doubt; see the notes after the results.", "structure": {"cell": {"a": 4.159}, "sites": [["Lu", "1a", 0, 0, 0], ["Al", "3c", 0, 0.5, 0.5]], "relaxed_in": "r²SCAN", "starting_structure": "a calculated one from the Materials Project", "slab": {"atoms": 40, "thickness_A": 14.7, "surface_cell": {"a": 5.88, "b": 8.32, "gamma": 90.0}}}, "values": {"surface_energy_J_per_m2": 1.55, "work_function_eV": 3.96, "tensile_surface_stress_averaged_over_directions_N_per_m": 0.4, "outer_atoms_move_out_from_slab_middle_A": {"Al": -0.17}}, "ground_state": {"method": "r²SCAN", "program": "dft", "energy_above_hull_meV_per_atom": 0, "magnetic_order": "none"}, "notes_on_the_results": {"notes": ["Another cut of this face gives 1.56 J/m², as the mean of its two sides.", "The remaining notes are on the crystal's structure and ground state.", "Learned potentials relaxed some other structures of this formula and put them higher, and DFT didn't calculate them, so one may still be lower."]}, "run_times": {"this_property": ["The learned potential PET-OMat, first guess at the structure, which DFT may not use (4 atoms): 8 s on 4 vCPUs (AMD EPYC).", "The learned potential PET-OMat, screening and relaxations of candidate slabs, 3 runs (at most 112 atoms): from 19 s (1 face) to 1.8 min (8 faces) on 16 vCPUs, summing to 2.6 min.", "r²SCAN relaxation in a fixed cell, 4 runs (cell with vacuum): from 12 s (16 atoms, 81 k-points, 4 steps) to 43 s (40 atoms, 35 k-points, 5 steps) on 16 vCPUs (AMD EPYC), summing to 93 s.", "r²SCAN single point, 3 runs (cell with vacuum): from 13 s (24 atoms, 100 k-points) to 39 s (40 atoms, 70 k-points) on 16 vCPUs (AMD EPYC), summing to 72 s.", "r²SCAN single point, 5 runs: from 9 s (4 atoms, 2,704 k-points) to 36 s (8 atoms, 1,610 k-points) on 4 vCPUs (AMD EPYC), summing to 1.9 min.", "Together these used 94 vCPU-minutes.", "These runs were for 4 cuts of its faces together."]}}